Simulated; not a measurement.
{"formula": "MnPd2", "space_group": "Pnma", "property": "Bader charges", "method": {"name": "r²SCAN, with Bader's analysis of the density", "program": "our DFT code", "known_error": "In our tests on over 100 crystals, our DFT code's and VASP's mean charges of an element differed by 0.01 e in the median, and by about 0.3 e at most, in perchlorates, where our DFT code's match a calculation with all the electrons."}, "notes": ["A Bader charge is not an oxidation state: in a salt it's usually smaller, and in an alloy it also counts how the atoms share the space.", "Our own script averages the atoms' charges, and gives any maximum of the density on a bond between two like atoms of a non-metal or metalloid to those atoms.", "Electrons between the atoms, as in an electride, count as an atom's unless the density has a maximum there.", "The remaining notes are on the crystal's structure and ground state.", "r²SCAN can give a metal moments that are too large, or that the real one lacks, and can choose the wrong order.", "r²SCAN's large moments on Mn made several metals' volumes over 5% too large in our tests."], "values": {"mean_charges_e": {"Mn": 0.91, "Pd": -0.46}, "mean_basin_volumes_Å3": {"Mn": 11.0, "Pd": 16.8}}, "structure": {"cell": {"a": 5.465, "b": 4.005, "c": 8.144}, "sites": [["Mn", "4c", 0.1465, 0.25, 0.0932], ["Pd", "4c", 0.0956, 0.25, 0.7617], ["Pd", "4c", 0.1428, 0.25, 0.4237]], "relaxed_in": "r²SCAN", "starting_structure": "a calculated one from the Materials Project"}, "ground_state": {"method": "r²SCAN", "program": "our DFT code", "energy_above_hull_meV_per_atom": 0, "magnetic_order": "antiferromagnetic"}, "run_times": {"this_property": ["Our DFT code, r²SCAN single point with Bader charges (12 atoms, 500 k-points, spin-polarised): 66 s on 16 vCPUs (AMD EPYC)."]}}